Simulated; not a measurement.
{"formula": "La5Si2Te", "space_group": "I4/mcm", "property": "magnetic ground state among collinear orders", "method": {"name": "r²SCAN", "program": "dft", "known_error": "On metals with no moment on V to Ni or in an f shell in our tests, it told rightly whether a magnet has a net moment or is an antiferromagnet in 4 of 7, gave moments to 7 of 18 that have no magnetic order, and made weak magnets' moments several times too large. Its competing phases and elements may have used any of our builds. Put on one zero, their energies agreed within 0.13 meV per atom in nine of ten, but about one magnetic run in fifty ended in another state."}, "notes": ["The moments are spins alone, and a site's is that within a sphere whose radius is about 0.4 of its atom's shortest bond.", "A label such as La1 counts that element's sites, in the structure's order.", "The values with spin–orbit coupling rest on a further run, with no atom moved and the spins started along c. All the others leave it out.", "The polarisation is averaged over about 0.1 eV.", "r²SCAN can give a metal moments that are too large, or that the real one lacks, and can choose the wrong order."], "caution": "Some of these results are doubtful; see the notes after them.", "values": {"magnetic_order": "ferromagnetic", "kind_of_order_is_decided_in_this_method": true, "net_moment_μB_per_formula_unit": 2.63, "magnetisation_T": 0.13, "site_moments_μB": {"La1": 0.51, "La2": 0.17, "Si": -0.03}, "spin_polarisation_at_fermi_level_percent": 3, "with_spin_orbit": {"sizes_of_spin_moments_μB": {"La": {"from": 0.18, "to": 0.51}}, "net_spin_moment_μB_per_formula_unit": 2.76}, "without_it_on_the_same_k_points": {"sizes_of_spin_moments_μB": {"La": {"from": 0.18, "to": 0.52}}, "net_spin_moment_μB_per_formula_unit": 2.76}, "list_of_orders": [{"order": "parallel spins", "energy_meV_per_magnetic_atom": 0}, {"order": "spins opposed in all of the La2–La2 pairs at 3.80 Å, none of the La1–La1 pairs at 5.73 Å, all of the La2–La2 pairs at 6.30 Å, all of the bridged La2–La2 pairs at 6.62 Å and all of the La1–La1 pairs at 7.37 Å", "energy_meV_per_magnetic_atom": 45}, {"order": "spins opposed in none of the La1–La1 pairs at 5.73 Å and all at 7.37 Å (0.5 μB on only 1/5 of the La)", "energy_meV_per_magnetic_atom": 50}]}, "structure": {"cell": {"a": 8.098, "c": 14.737}, "sites": [["La", "4c", 0, 0, 0], ["La", "16l", 0.1698, 0.6698, 0.1373], ["Si", "8h", 0.3817, 0.8817, 0], ["Te", "4a", 0, 0, 0.25]], "relaxed_in": "r²SCAN", "starting_structure": "a calculated one from the Alexandria database"}, "ground_state": {"method": "r²SCAN", "program": "dft", "energy_above_hull_meV_per_atom": 42}, "notes_on_the_results": {"notes": ["By their coarse meshes of k-points, the list's energies can be several meV off.", "Started from a learned potential's guess instead, DFT relaxes the crystal into another form, with space group I4/mcm and 30.65 Å³ per atom, which is 8 meV per atom lower, and which the energy above the hull doesn't count. That form is ferromagnetic, with moments of up to 0.31 μB within atomic spheres.", "The pairs that Te bridges at over 140° are La–Te–La at 6.62 Å (149°) and 7.37 Å (180°).", "This is the lowest state found from 16 collinear starts. The list's distances and energies, per magnetic atom, are from rougher runs with fewer k-points, on the structure relaxed from parallel spins. With the two compared states relaxed and with the full k-points, the best other state lies 28 meV per magnetic atom higher. Most of the moment lies outside the spheres of the atoms that count as magnetic, so these energies aren't couplings between those atoms' spins. The list leaves out further states, from +58 up. The atoms that count as magnetic here are 1/5 of the La."]}}